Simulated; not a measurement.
{"formula": "TmP5O14", "space_group": "C2/c", "property": "electric field gradients and quadrupole couplings", "method": {"name": "r²SCAN", "program": "our DFT code", "known_error": "In our tests on 74 crystals, 83 quadrupole couplings of various elements lay typically 10% from the measured ones, and within 25% four times in five, though small ones can be far off."}, "notes": ["The gradients are for atoms at rest. Vzz is the tensor's principal value of largest size. A coupling is the size of eQVzz/h, for the isotope's tabulated quadrupole moment Q (Stone, IAEA, INDC(NDS)-0833, 2021). A site's number counts its element's sites in the structure's order.", "Any hyperfine field from the 4f moments of Tm is left out.", "The remaining notes are on the crystal's structure and ground state.", "Tm is calculated as trivalent, with its 4f electrons held in the core, so their moment and levels are left out. Its PAW file is pslibrary's, regenerated with an added f projector that was set by agreement with VASP.", "Tm's empty 4f level may really lie below the conduction band, and narrow the gap.", "The gap in r²SCAN is usually too narrow, unless a real 4f level lies inside it."], "caution": "Some of these results are doubtful; see the notes after them.", "values": {"sites": {"Tm1": {"Vzz_1e21_V_per_m2": null}, "Tm2": {"Vzz_1e21_V_per_m2": null}, "P1": {"Vzz_1e21_V_per_m2": -9.24, "asymmetry": 0.38}, "P2": {"Vzz_1e21_V_per_m2": -9.22, "asymmetry": 0.44}, "P3": {"Vzz_1e21_V_per_m2": -4.9, "asymmetry": 0.12}, "P4": {"Vzz_1e21_V_per_m2": -9.17, "asymmetry": 0.54}, "P5": {"Vzz_1e21_V_per_m2": -4.9, "asymmetry": 0.16}, "O1": {"Vzz_1e21_V_per_m2": 9.02, "asymmetry": 0.1, "Vzz_axis": "towards a neighbouring P", "isotope": "17O", "quadrupole_coupling_size_MHz": 5.58, "highest_NQR_line_MHz": 1.67}, "O2": {"Vzz_1e21_V_per_m2": 8.54, "asymmetry": 0.18, "Vzz_axis": "towards a neighbouring P", "isotope": "17O", "quadrupole_coupling_size_MHz": 5.28, "highest_NQR_line_MHz": 1.58}, "O3": {"Vzz_1e21_V_per_m2": 8.56, "asymmetry": 0.08, "Vzz_axis": "towards a neighbouring P", "isotope": "17O", "quadrupole_coupling_size_MHz": 5.3, "highest_NQR_line_MHz": 1.59}, "O4": {"Vzz_1e21_V_per_m2": 14.0, "asymmetry": 0.3, "Vzz_axis": "at 22° to its shortest bond (to P)", "isotope": "17O", "quadrupole_coupling_size_MHz": 8.67, "highest_NQR_line_MHz": 2.56}, "O5": {"Vzz_1e21_V_per_m2": 7.92, "asymmetry": 0.11, "Vzz_axis": "towards a neighbouring P", "isotope": "17O", "quadrupole_coupling_size_MHz": 4.9, "highest_NQR_line_MHz": 1.47}, "O6": {"Vzz_1e21_V_per_m2": 13.0, "asymmetry": 0.57, "Vzz_axis": "at 26° to its shortest bond (to P)", "isotope": "17O", "quadrupole_coupling_size_MHz": 8.06, "highest_NQR_line_MHz": 2.29}, "O7": {"Vzz_1e21_V_per_m2": 8.77, "asymmetry": 0.05, "Vzz_axis": "towards a neighbouring P", "isotope": "17O", "quadrupole_coupling_size_MHz": 5.43, "highest_NQR_line_MHz": 1.63}, "O8": {"Vzz_1e21_V_per_m2": 9.12, "asymmetry": 0.11, "Vzz_axis": "towards a neighbouring P", "isotope": "17O", "quadrupole_coupling_size_MHz": 5.65, "highest_NQR_line_MHz": 1.69}, "O9": {"Vzz_1e21_V_per_m2": 9.02, "asymmetry": 0.03, "Vzz_axis": "towards a neighbouring P", "isotope": "17O", "quadrupole_coupling_size_MHz": 5.58, "highest_NQR_line_MHz": 1.67}, "O10": {"Vzz_1e21_V_per_m2": 8.07, "asymmetry": 0.32, "Vzz_axis": "towards a neighbouring P", "isotope": "17O", "quadrupole_coupling_size_MHz": 4.99, "highest_NQR_line_MHz": 1.47}, "O11": {"Vzz_1e21_V_per_m2": 13.4, "asymmetry": 0.46, "Vzz_axis": "at 25° to its shortest bond (to P)", "isotope": "17O", "quadrupole_coupling_size_MHz": 8.28, "highest_NQR_line_MHz": 2.39}, "O12": {"Vzz_1e21_V_per_m2": 14.6, "asymmetry": 0.19, "Vzz_axis": "at 19° to its shortest bond (to P)", "isotope": "17O", "quadrupole_coupling_size_MHz": 9.04, "highest_NQR_line_MHz": 2.69}, "O13": {"Vzz_1e21_V_per_m2": 14.4, "asymmetry": 0.25, "Vzz_axis": "at 21° to its shortest bond (to P)", "isotope": "17O", "quadrupole_coupling_size_MHz": 8.9, "highest_NQR_line_MHz": 2.64}, "O14": {"Vzz_1e21_V_per_m2": 13.2, "asymmetry": 0.42, "Vzz_axis": "at 24° to its shortest bond (to P)", "isotope": "17O", "quadrupole_coupling_size_MHz": 8.15, "highest_NQR_line_MHz": 2.37}}}, "structure": {"cell": {"a": 12.845, "b": 12.723, "c": 12.356, "beta": 91.36}, "sites": [["Tm", "4e", 0, 0.0189, 0.25], ["Tm", "4e", 0, 0.4683, 0.25], ["P", "8f", 0.0241, 0.3505, 0.534], ["P", "8f", 0.1448, 0.0341, 0.9992], ["P", "8f", 0.1495, 0.1686, 0.6031], ["P", "8f", 0.1747, 0.2474, 0.2607], ["P", "8f", 0.1829, 0.3645, 0.8905], ["O", "8f", 0.0245, 0.4007, 0.427], ["O", "8f", 0.0598, 0.4049, 0.6344], ["O", "8f", 0.0769, 0.0653, 0.089], ["O", "8f", 0.0862, 0.2411, 0.5227], ["O", "8f", 0.0904, 0.1281, 0.6937], ["O", "8f", 0.0917, 0.3025, 0.9433], ["O", "8f", 0.1098, 0.0391, 0.8855], ["O", "8f", 0.1132, 0.1533, 0.2859], ["O", "8f", 0.1249, 0.3481, 0.2315], ["O", "8f", 0.153, 0.4536, 0.8216], ["O", "8f", 0.193, 0.0826, 0.5253], ["O", "8f", 0.244, 0.2744, 0.8348], ["O", "8f", 0.2462, 0.237, 0.6357], ["O", "8f", 0.2497, 0.3971, 0.9933]], "relaxed_in": "r²SCAN", "starting_structure": "a measured one from the Crystallography Open Database"}, "ground_state": {"method": "r²SCAN", "program": "our DFT code", "energy_above_hull_meV_per_atom": 0, "magnetic_order_without_4f_moments": "none"}, "notes_on_the_results": {"notes": ["In 10²¹ V/m², Vzz comes out as +7.88 (asymmetry 0.53) at Tm1 and +5.06 (asymmetry 0.80) at Tm2. That isn't given as a value, since the 4f electrons are frozen as a round shell, which leaves out their own gradient.", "By Löwdin's projections, O12's p orbital along the axis of Vzz holds 1.47 electrons, and the two across it 1.81 each on average; O13's p orbital along the axis of Vzz holds 1.47 electrons, and the two across it 1.81 each on average; O4's p orbital along the axis of Vzz holds 1.47 electrons, and the two across it 1.81 each on average. These counts move charge from anions to cations, so they compare only between sites with like neighbours, and to about 0.03 electron. In our tests such counts followed large changes of a gradient, but not always those of about 10%.", "The remaining notes are on the crystal's structure and ground state.", "Learned potentials relaxed some other structures of this formula and put them higher, and DFT didn't calculate them, so one may still be lower."]}, "run_times": {"this_property": ["Our DFT code, r²SCAN single point with electric field gradients (80 atoms, 36 k-points): 34 s on 16 vCPUs (AMD EPYC).", "Our DFT code, r²SCAN single point (80 atoms, 36 k-points): 58 s on 16 vCPUs (AMD EPYC).", "Together these used 25 vCPU-minutes."]}}